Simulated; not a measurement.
{"formula": "PbIn2NpBr8", "space_group": "P2/m", "property": "orbital make-up of the electronic states", "method": {"name": "r²SCAN+U (U = 1 eV on Np), with Löwdin's projections of the states", "program": "dft", "known_error": "We haven't tested it with a U on an f shell, and without a U another choice of orbitals often changes a share by 10 to 60% of itself, and typically moves a centre by 0.1 eV, or by 0.3 for an early metal's d and 0.7 for a metal's p."}, "notes": ["The DFT code projects the states on free atoms' orbitals, made orthogonal by Löwdin's method, and our own script averages over energy, so counts and shares are approximate.", "A shell's centre is the mean energy of the middle 80% of its filled states, over all its element's atoms, and its marks are the means around their 10% and 90% points. Its count includes its share of the bonds, so a formally empty shell has one too.", "Energies are from the valence-band top, and states are counted down to −12 eV, or −17 for Pb 6s, Pb 6p, In 5s, In 5p, Np 6d and Br 4p. A shell may have gaps between its marks, so its centre is a mean and needn't be a level. Weight in a distant band can pull a mark far out, and the centre too.", "The U lowers the filled states of the shell that it acts on and raises the empty ones, so these figures depend on its size.", "In reality the 5f states of Np are much changed by spin–orbit coupling and by correlation, which are left out, so their figures are only a rough guide.", "The shares of the highest filled and the lowest empty state are means over any states that are degenerate with them. Those within 0.3 eV can differ, since a flatter band nearby can outweigh that state.", "The rest of the states lies in shells that aren't named, such as most elements' outer s, or in no orbital, as between the atoms. Most metals' empty p shells aren't projected on, so their neighbours' counts and shares take in part of that weight.", "The d shell of Np is wide enough to take in part of the neighbours' states, so its weight in the filled states can be too high.", "These states are calculated without spin–orbit coupling, which would split Br 4p, In 5p and Pb 6p.", "The remaining notes are on the crystal's structure and ground state.", "The ground state's moments on neptunium are the spins alone, without the orbital moments that spin–orbit coupling brings. The real moments on neptunium, and their order, may be quite different, or they may vanish.", "Without spin–orbit coupling, the gap in r²SCAN+U of a compound of Pb, Bi or Po can be far wider than the real one, as it is in PbTe and Bi₂Te₃.", "r²SCAN+U can choose the wrong magnetic order, or give one to a crystal that really has none."], "caution": "The crystal's structure or ground state is in some doubt; see the notes after the results.", "structure": {"cell": {"a": 7.125, "b": 8.849, "c": 7.436, "beta": 91.94}, "sites": [["Pb", "1a", 0, 0, 0], ["In", "2l", 0.5, 0.2467, 0.5], ["Np", "1b", 0, 0.5, 0], ["Br", "2m", 0.2508, 0, 0.3343], ["Br", "2n", 0.1972, 0.5, 0.3194], ["Br", "4o", 0.2334, 0.2695, 0.8706]], "relaxed_in": "r²SCAN+U (U = 1 eV on Np)", "starting_structure": "a calculated one from the Alexandria database"}, "values": {"filled_shells": {"Pb 6s": {"electrons_per_atom": 2.0, "centre_eV": -7.52, "lower_mark_eV": -8.3, "upper_mark_eV": -2.0}, "Pb 6p": {"electrons_per_atom": 1.3, "centre_eV": null, "lower_mark_eV": null, "upper_mark_eV": -2.0}, "In 5s": {"electrons_per_atom": 1.9, "centre_eV": -2.44, "lower_mark_eV": -4.6, "upper_mark_eV": -0.2}, "In 5p": {"electrons_per_atom": 0.8, "centre_eV": null, "lower_mark_eV": null, "upper_mark_eV": -1.5}, "Np 6d": {"electrons_per_atom": 2.2, "centre_eV": null, "lower_mark_eV": null, "upper_mark_eV": -2.3}, "Np 5f": {"electrons_per_atom": 3.9, "centre_eV": -2.27, "lower_mark_eV": -2.9, "upper_mark_eV": -1.4}, "Br 4p": {"electrons_per_atom": 5.3, "centre_eV": -2.61, "lower_mark_eV": -4.0, "upper_mark_eV": -1.5}}, "shares_within_0.3_eV_of_the_valence_band_top_percent": {"Br 4p": 48, "In 5s": 42, "Np 5f": 4, "In 5p": 2, "Np 6d": 1, "Pb 6s": 1, "Pb 6p": 1, "the rest": 2}, "shares_within_0.3_eV_of_the_conduction_band_bottom_percent": {"Np 5f": 81, "Br 4p": 15, "In 5s": 1, "In 5p": 1, "the rest": 1}, "shares_of_the_highest_filled_state_percent": {"Br 4p": 48, "In 5s": 37, "Np 5f": 8, "Pb 6s": 4, "In 5p": 1, "the rest": 1}, "shares_of_the_lowest_empty_state_percent": {"Np 5f": 82, "Br 4p": 14, "In 5p": 1, "the rest": 2}, "other_spins_edge_below_the_valence_band_top_eV": 0.09, "other_spins_edge_above_the_conduction_band_bottom_eV": 0.99, "top_and_bottom_have_opposite_spins": false}, "ground_state": {"method": "r²SCAN+U", "program": "dft", "energy_above_hull_meV_per_atom": 120, "magnetic_order": "ferromagnetic", "kind_of_order_is_decided_in_this_method": false}, "notes_on_the_results": {"notes": ["Part of Pb 6p lies far down, among the s bands, which pull its lower mark down to −13.8 eV, and can pull its centre too, which comes out at −4.34 eV, so neither is given as a value.", "Part of In 5p lies far down, among the s bands, which pull its lower mark down to −14.6 eV, and can pull its centre too, which comes out at −4.57 eV, so neither is given as a value.", "Part of Np 6d lies far down, among the s bands, which pull its lower mark down to −15.0 eV, and can pull its centre too, which comes out at −4.95 eV, so neither is given as a value.", "The remaining notes are on the crystal's structure and ground state.", "The magnetic order is undecided, since the lowest states are too close to rank with confidence.", "The magnetic order is in doubt, since the runs that ranked the orders may have filled the orbitals differently.", "The electrons with a U may settle in several states, and this is the lowest that a search found in this cell."]}, "run_times": {"this_property": ["r²SCAN+U single point with density of states (12 atoms, 4×4×4 k-mesh, 448-point k-mesh for the density of states, spin-polarised): 2.8 min on 16 vCPUs (Intel Xeon)."]}}